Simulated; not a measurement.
{"formula": "C16H15FO4", "space_group": "P-1", "property": "spin–orbit splittings at the band edges", "method": {"name": "r²SCAN with spin–orbit coupling", "program": "dft", "known_error": "In our tests on 11 semiconductors with no atom heavier than tellurium, r²SCAN's split-off energies were typically 5% under the measured ones (in Carrier and Wei, arXiv:cond-mat/0403409), while its gaps are usually too narrow, and its spin splittings have had only one test against measurement (Sakano et al., arXiv:1205.3005)."}, "notes": ["The bands, and so the gap, were made self-consistent with spin–orbit coupling, with no atom moved.", "The crystal has an inversion, which with time reversal keeps every level twofold, so no band's spins are split.", "Coordinates of k are in the reciprocal axes of the conventional cell.", "The remaining notes are on the crystal's structure and ground state.", "In a crystal of molecules, the gap in r²SCAN+rVV10 was typically 35 to 45% narrower than by G₀W₀ in our tests."], "structure": {"cell": {"a": 5.535, "b": 10.033, "c": 11.699, "alpha": 101.52, "beta": 89.64, "gamma": 90.93}, "sites": [["C", "2i", 0.0061, 0.2643, 0.048], ["C", "2i", 0.0229, 0.7996, 0.3139], ["C", "2i", 0.0118, 0.1795, 0.1302], ["C", "2i", 0.0422, 0.6461, 0.2717], ["C", "2i", 0.0345, 0.4301, 0.6331], ["C", "2i", 0.1737, 0.9241, 0.8734], ["C", "2i", 0.1833, 0.3632, 0.0477], ["C", "2i", 0.2059, 0.1931, 0.2087], ["C", "2i", 0.2119, 0.9286, 0.6601], ["C", "2i", 0.2296, 0.1611, 0.6419], ["C", "2i", 0.2494, 0.9842, 0.7851], ["C", "2i", 0.2901, 0.3915, 0.5906], ["C", "2i", 0.3134, 0.2378, 0.5499], ["C", "2i", 0.3697, 0.373, 0.1273], ["C", "2i", 0.3865, 0.2897, 0.2081], ["C", "2i", 0.4075, 0.1062, 0.8131], ["H", "2i", 0.075, 0.8532, 0.2446], ["H", "2i", 0.0907, 0.5963, 0.4404], ["H", "2i", 0.0247, 0.5401, 0.6653], ["H", "2i", 0.0728, 0.3865, 0.8048], ["H", "2i", 0.1411, 0.7473, 0.0142], ["H", "2i", 0.1445, 0.8341, 0.3875], ["H", "2i", 0.1828, 0.4306, 0.9863], ["H", "2i", 0.2282, 0.6237, 0.2437], ["H", "2i", 0.219, 0.1242, 0.2688], ["H", "2i", 0.1969, 0.2033, 0.4744], ["H", "2i", 0.2577, 0.9618, 0.9578], ["H", "2i", 0.339, 0.4403, 0.518], ["H", "2i", 0.4196, 0.4279, 0.6606], ["H", "2i", 0.4988, 0.2095, 0.525], ["H", "2i", 0.5392, 0.2993, 0.2669], ["O", "2i", 0.1865, 0.8088, 0.6173], ["O", "2i", 0.2365, 0.0185, 0.5889], ["O", "2i", 0.4054, 0.1886, 0.735], ["O", "2i", 0.4616, 0.8658, 0.1026], ["F", "2i", 0.4551, 0.533, 0.8747]], "relaxed_in": "r²SCAN+rVV10", "starting_structure": "a measured one from the Crystallography Open Database"}, "values": {"r²SCAN_gap_without_the_coupling_eV": 2.58, "r²SCAN_gap_with_the_coupling_eV": 2.58, "valence_top_at": "zone-boundary point k = (0.5, 0, 0)", "conduction_bottom_at": "near k = (0.49, 0.14, −0.49)", "valence_spin_splitting_meV": 0, "valence_spin_splitting_coefficient_α_eV_Å": 0, "conduction_spin_splitting_meV": 0, "conduction_spin_splitting_coefficient_α_eV_Å": 0}, "ground_state": {"method": "r²SCAN+rVV10", "program": "dft", "energy_above_hull_meV_per_atom": 205, "magnetic_order": "none"}, "notes_on_the_results": {"notes": ["Without the coupling, neither edge is a threefold level that lies clear of the other bands, so no split-off energy is given.", "The remaining notes are on the crystal's structure and ground state.", "Its volume ends 7% smaller than in the measured structure from which it began. The calculation leaves out thermal and zero-point expansion."]}, "run_times": {"this_property": ["r²SCAN single point, 2 runs (72 atoms): 10 s (16 k-points) and 30 s (72 k-points) on 16 vCPUs (Intel Xeon).", "r²SCAN single point with band energies, 2 runs (72 atoms, 16 k-points): 24 s (bands at 62 k-points) and 53 s (bands at 80 k-points) on 16 vCPUs (Intel Xeon).", "r²SCAN+SOC single point with band energies (72 atoms, 16 k-points, with a search for the band edges over many further k-points): 73 s on 16 vCPUs (Intel Xeon).", "Together these used 51 vCPU-minutes."]}}